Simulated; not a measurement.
{"formula": "MgAl2S4", "space_group": "R-3m", "property": "point defect", "of": {"defect": "Li on Mg's site"}, "method": {"name": "HSE06 supercell at one k-point, with the atoms held where r²SCAN+rVV10 left them after a search in PBEsol, and corrected for its size", "program": "VASP 6.6.1, with our DFT code for the band gap and the permittivities, and pydefect 0.10.1 for the correction", "known_error": "Only two deep acceptors' levels were checked, which were 0.06 and 0.13 eV deeper than measured; it binds localised holes less deeply than our study in r²SCAN, by up to 2 eV in the widest gaps."}, "notes": ["Charges from +1 to −1 were calculated, in a supercell of 49 atoms whose images lie 9.8 Å apart. There, at one mean-value k-point, away from Γ, VASP relaxed nine defect structures with PBEsol, and then, with r²SCAN+rVV10, the best at each charge that the defect held. A relaxation stops, often at its first step in the second functional, once it is predicted to gain under 4 meV more in the first or 8 meV in the second, and that gain is counted. One that runs out of steps may have up to 50 meV left. The size correction (after Kumagai and Oba) uses a static permittivity of 5.8 to 8.6 by axis.", "Only the nearest neighbours are listed, so longer bonds may be left out.", "The remaining notes are on the crystal's structure and ground state.", "The gap in r²SCAN+rVV10 is typically 20 to 30% too narrow, by our tests."], "caution": "Some of these results are doubtful; see the notes after them.", "structure": {"cell": {"a": 3.685, "c": 36.643}, "sites": [["Mg", "3a", 0, 0, 0], ["Al", "6c", 0, 0, 0.2369], ["S", "6c", 0, 0, 0.1224], ["S", "6c", 0, 0, 0.2957]], "relaxed_in": "r²SCAN+rVV10", "starting_structure": "a calculated one from the Materials Project"}, "values": {"host_band_gap_eV": 2.98, "stable_charges": [0, -1], "further_charges_may_be_stable": true, "transition_levels": [{"charges": "0/-1", "above_valence_band_eV": null, "below_conduction_band_eV": null}]}, "ground_state": {"method": "r²SCAN+rVV10", "program": "our DFT code", "energy_above_hull_meV_per_atom": 38, "magnetic_order": "none"}, "notes_on_the_results": {"notes": ["VASP then ran HSE06 on four of the defect's structures and on the perfect cell, with the atoms held. Those are the states that were stable in r²SCAN or might become so, and the hybrid hasn't tested any other charge. The valence-band top is the perfect cell's highest level, moved by r²SCAN's step from its k-point to the true top, and the gap of 3.0 eV is HSE06's by our DFT code.", "As the Fermi level rises through the gap, the defect's charge goes from 0 to −1. (0/−1) isn't settled: at a charge of 0, the study in r²SCAN, with self-interaction taken out, traps its hole, and the hybrid binds it less than that study does, and by under 0.6 eV if at all, on a structure from that study. Whatever that state's energy, the charges +1 and −1 cross 0.18 eV above the valence-band top and 2.80 eV below the conduction-band bottom, so the acceptor level is at least that deep. It isn't known whether the defect can turn positive.", "Counting from the valence-band top, the study from r²SCAN+rVV10's energies, in the same gap, has (+1/0) unsettled at 0.11 eV; (0/−1) at 0.77 eV. That study's energy at a charge of 0 isn't plain r²SCAN's, whose self-interaction tends to spread a carrier. The trapped hole's energy is taken from its orbital, as calculated in the same structure without that carrier.", "At a charge of −1, it has 6 S at 2.50 to 2.52 Å, where Mg had 6 S at 2.54 Å.", "With self-interaction taken out, the study in r²SCAN traps a hole 0.77 eV from the valence-band top, at a charge of 0. Methods can differ by half an eV or more on such a carrier, even on one structure.", "These further numbers aren't settled. A state at a charge of 0 isn't counted, since a carrier is bound less than in r²SCAN with its self-interaction taken out. If it is counted, then by HSE06's own states, at +1, 0 and −1, (0/−1) lies 0.46 eV above the valence-band top.", "HSE06 often makes so wide a gap too narrow, by a few tenths of an eV or, in the widest, by over 2 eV, so levels may lie further from one edge or both than is given, and one just inside the true gap may be missed.", "The remaining notes are on the crystal's structure and ground state.", "The crystal lies 38 meV per atom above another structure of this formula, a measured one (COD 1536643) in space group Pnma."]}, "run_times": {"this_property": ["Our DFT code, r²SCAN single point, 2 runs (7 atoms): 4 s (100 k-points) and 5 s (256 k-points) on 4 vCPUs (AMD EPYC).", "Our DFT code, r²SCAN single point with band energies, 2 runs (7 atoms, 100 k-points): 4 s (bands at 19 k-points) and 5 s (bands at 59 k-points) on 4 vCPUs (AMD EPYC).", "Our DFT code, HSE06 single point with band energies (7 atoms, 100 k-points, bands at 2 k-points): 28 s on 16 vCPUs (AMD EPYC).", "Our DFT code, r²SCAN single point with band energies (7 atoms, 128 k-points, bands at 4 k-points): 8 s on 4 vCPUs (AMD EPYC).", "Our DFT code, r²SCAN DFPT Γ-point phonons, permittivity and Born charges with their ground state (7 atoms, 121 k-points, further k-points of its own for the field's response): 15 s on 16 vCPUs (AMD EPYC).", "pydefect, finite-size charge corrections, 16 runs: 2 to 3 s each on 4 vCPUs (AMD EPYC), summing to 37 s.", "Its runs, timed or not, include those on the perfect crystal, and the semilocal search for the defect's structures."]}}